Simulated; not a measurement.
{"formula": "Zr3Fe2Ga4", "space_group": "C2/m", "property": "Bader charges", "method": {"name": "r²SCAN, with Bader's analysis of the density", "program": "our DFT code", "known_error": "In our tests on over 100 crystals, our DFT code's and VASP's mean charges of an element differed by 0.01 e in the median, and by about 0.3 e at most, in perchlorates, where our DFT code's match a calculation with all the electrons."}, "notes": ["Sites are numbered by element in the order of the structure's list, and are given only where an element's atoms differ by 0.05 e or more.", "A Bader charge is not an oxidation state: in a salt it's usually smaller, and in an alloy it also counts how the atoms share the space.", "Our own script averages the atoms' charges, and gives any maximum of the density on a bond between two like atoms of a non-metal or metalloid to those atoms.", "Electrons between the atoms, as in an electride, count as an atom's unless the density has a maximum there.", "The remaining notes are on the crystal's structure and ground state.", "r²SCAN puts the magnetic metals Cr, Fe and Co too low in energy beside many of their compounds, so one that has been made can seem unstable, most of all where that element is among its competing phases.", "r²SCAN can give a metal moments that are too large, or that the real one lacks, and can choose the wrong order."], "caution": "The crystal's structure or ground state is in some doubt; see the notes after the results.", "structure": {"cell": {"a": 9.967, "b": 4.226, "c": 8.025, "beta": 115.14}, "sites": [["Zr", "2a", 0, 0, 0], ["Zr", "4i", 0.3462, 0, 0.3225], ["Fe", "4i", 0.3432, 0, 0.6736], ["Ga", "4i", 0.0739, 0, 0.3981], ["Ga", "4i", 0.2904, 0, 0.9429]], "relaxed_in": "r²SCAN", "starting_structure": "a calculated one from the Alexandria database"}, "values": {"mean_charges_e": {"Zr": 1.39, "Fe": -0.39, "Ga": -0.85}, "charges_of_unlike_sites_e": {"Ga1": -0.8, "Ga2": -0.89}, "mean_basin_volumes_Å3": {"Zr": 15.2, "Fe": 15.5, "Ga": 19.1}}, "ground_state": {"method": "r²SCAN", "program": "our DFT code", "energy_above_hull_meV_per_atom": 83, "magnetic_order": "antiferromagnetic"}, "notes_on_the_results": {"notes": ["The remaining notes are on the crystal's structure and ground state.", "A non-collinear magnetic order, of which none was calculated, is likely to be lower.", "In its magnetic order, a distortion strains the crystal by up to 0.3% and shifts atoms by up to 0.01 Å, which is averaged out in the structure that is given."]}, "run_times": {"this_property": ["Our DFT code, r²SCAN single point with Bader charges (18 atoms, 315 k-points, spin-polarised): 76 s on 16 vCPUs (AMD EPYC)."]}}